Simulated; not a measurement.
{"formula": "TlCuZrF7", "space_group": "Cmcm", "property": "magnetic ground state among collinear orders", "method": {"name": "r²SCAN+U (U = 3 eV on Cu)", "program": "dft", "known_error": "It can choose the wrong order, or give one to a crystal that really has none, and on three antiferromagnets of divalent Cu in our tests, r²SCAN with a U made the strongest coupling 1.3 to 1.9 times the measured one. Its competing phases and elements may have used any of our builds. Put on one zero, their energies agreed within 0.13 meV per atom in nine of ten, but about one magnetic run in fifty ended in another state."}, "notes": ["The moments are spins alone, and a site's is that within a sphere whose radius is about 0.4 of its atom's shortest bond.", "A label such as F3 counts that element's sites, in the structure's order.", "The values with spin–orbit coupling rest on a further run, with no atom moved and the spins started along c. All the others leave it out.", "In our tests on five chlorides and bromides, the gap in r²SCAN with a U was up to 1.5 eV too narrow. We have tested no fluoride, whose gap may be several eV too narrow.", "Where Cu is beyond divalent, the gap and the moments can be false: r²SCAN with a U gave both to LaCuO₃, whose films are paramagnetic metals (Wang et al., arXiv:2504.07369, 2025)."], "caution": "Some of these results are doubtful; see the notes after them.", "values": {"magnetic_order": "antiferromagnetic", "kind_of_order_is_decided_in_this_method": true, "net_moment_μB_per_formula_unit": 0.0, "site_moments_μB": {"Cu": [0.83, -0.83], "F3": [0.04, -0.04]}, "with_spin_orbit": {"sizes_of_spin_moments_μB": {"Cu": 0.83}}, "without_it_on_the_same_k_points": {"sizes_of_spin_moments_μB": {"Cu": 0.83}}, "list_of_orders": [{"order": "the ground state's order (spins opposed in half of the Cu–Cu pairs at 5.35 Å, half at 5.76 Å, all at 6.41 Å and half at 6.61 Å)", "energy_meV_per_magnetic_atom": -1.5}, {"order": "spins opposed in half of the Cu–Cu pairs at 5.35 Å, all at 5.76 Å, all at 6.41 Å and half at 6.61 Å", "energy_meV_per_magnetic_atom": -1.0}, {"order": "spins opposed in half of the Cu–Cu pairs at 5.35 Å, none at 5.76 Å, all at 6.41 Å and half at 6.61 Å", "energy_meV_per_magnetic_atom": -1.0}, {"order": "spins opposed in half of the Cu–Cu pairs at 5.35 Å, half at 5.76 Å, none at 6.41 Å and none at 6.61 Å", "energy_meV_per_magnetic_atom": -0.5}, {"order": "spins opposed in all of the Cu–Cu pairs at 5.35 Å, all at 5.76 Å, none at 6.41 Å and none at 6.61 Å", "energy_meV_per_magnetic_atom": 0.0}, {"order": "parallel spins", "energy_meV_per_magnetic_atom": 0}]}, "structure": {"cell": {"a": 6.415, "b": 11.555, "c": 7.949}, "sites": [["Tl", "4a", 0, 0, 0], ["Cu", "4c", 0, 0.3196, 0.25], ["Zr", "4c", 0, 0.6821, 0.25], ["F", "4c", 0, 0.5066, 0.25], ["F", "8f", 0, 0.3059, 0.0057], ["F", "8g", 0.1963, 0.8354, 0.25], ["F", "8g", 0.196, 0.1349, 0.25]], "relaxed_in": "r²SCAN+U (U = 3 eV on Cu)", "starting_structure": "a calculated one from the Open Quantum Materials Database"}, "ground_state": {"method": "r²SCAN+U", "program": "dft", "energy_above_hull_meV_per_atom": 29}, "notes_on_the_results": {"notes": ["By their coarse meshes of k-points, the list's energies can be several meV off.", "Spins are opposed in half of the Cu–Cu pairs at 5.35 Å and in half at 5.76 Å.", "This is the lowest state found from ten collinear starts. The list's distances and energies, per Cu, are from rougher runs with fewer k-points, on the structure relaxed from parallel spins. With the full k-points, and relaxed only where that promised a gain, this state lies 1.5 meV per Cu below parallel spins. Relaxing this order promised next to no gain, so its structure is the one to which the parallel start relaxed. The list leaves out further states, from −0.4 up.", "The electrons with a U may settle in several states, and this is the lowest that a search found in this cell."]}}